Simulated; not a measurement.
{"formula": "CoCl2·2H2O", "space_group": "C2/m", "property": "altermagnetism and spin splitting", "method": {"name": "r²SCAN+U+rVV10 (U = 2.3 eV on Co)", "program": "dft", "known_error": "Its classing of a given order agreed with a second analysis for all 137 antiferromagnets in our tests, so it is as sure as the calculated order and structure."}, "notes": ["The remaining notes are on the crystal's structure and ground state.", "In our tests on oxides, the gap in r²SCAN with a U missed measured ones by 0.5 eV on average, and was about as often too wide as too narrow.", "r²SCAN+U+rVV10 can choose the wrong magnetic order, or give one to a crystal that really has none."], "values": {"is_altermagnet": false, "largest_spin_moment_within_a_sphere_μB": 2.58}, "measured": ["Measured: ordered moment 3.3 μB (single crystal, for Co, neutron diffraction).", "Measured: ordered moment 3.3 μB (for Co)."], "structure": {"cell": {"a": 7.231, "b": 8.457, "c": 3.51, "beta": 97.61}, "sites": [["Co", "2a", 0, 0, 0], ["O", "4g", 0, 0.2395, 0], ["H", "8j", 0.09, 0.3074, 0.1532], ["Cl", "4i", 0.2419, 0, 0.5619]], "relaxed_in": "r²SCAN+U+rVV10 (U = 2.3 eV on Co)", "starting_structure": "a measured one from the Crystallography Open Database"}, "ground_state": {"method": "r²SCAN+U+rVV10", "program": "dft", "energy_above_hull_meV_per_atom": 2, "magnetic_order": "antiferromagnetic"}, "notes_on_the_results": {"notes": ["In the calculated order, spins are parallel out to 3.51 Å, and opposed in all of the Co–Co pairs at 5.56 Å and in all at 6.32 Å. The real crystal's pattern can be another.", "It isn't an altermagnet, since a translation takes one spin's atoms to the other's, which makes the two spins' bands the same at every k-point. None of the orders that were searched is one."]}}